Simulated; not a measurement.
{"formula": "Sr2OI2", "space_group": "Ibam", "property": "refractive index and optical absorption", "method": {"name": "r²SCAN+rVV10 by independent particles, moved to HSE06's gap, without excitons, local fields, phonons or spin–orbit coupling", "program": "dft", "known_error": "In our tests on 54 crystals with direct gaps over 1.2 eV, it missed the refractive index measured below the gap by 3% on average, while Abbe numbers were about a quarter too high, and absorption near the edge was often only half the measured."}, "notes": ["If p, d or f levels of I form a band edge, spin–orbit coupling mixes them, which can brighten a weak or forbidden transition, though not one that parity forbids, and can shrink the spread between polarisations.", "Coordinates of k are in the reciprocal axes of the conventional cell.", "The remaining notes are on the crystal's structure and ground state.", "The gap in r²SCAN+rVV10 is typically 20 to 30% too narrow, by our tests.", "With spin–orbit coupling a gap in r²SCAN+rVV10 is usually too narrow, so it needn't be nearer the real one than the gap without."], "caution": "Some of these results are doubtful; see the notes after them.", "structure": {"cell": {"a": 7.379, "b": 13.063, "c": 6.485}, "sites": [["Sr", "8j", 0.1719, 0.0902, 0], ["O", "4a", 0, 0, 0.25], ["I", "8j", 0.1513, 0.3493, 0]], "relaxed_in": "r²SCAN+rVV10", "starting_structure": "a measured one from the Crystallography Open Database"}, "values": {"refractive_index_at_long_wavelengths": 1.95, "electronic_permittivity": 3.78, "refractive_index_at_589_nm": 2.0, "refractive_index_at_589_nm_by_polarisation": {"along a": 1.99, "along b": 2.01, "along c": 1.99}, "birefringence_at_long_wavelengths": 0.022, "birefringence_at_589_nm": 0.022, "abbe_number": 27, "onset_of_direct_absorption_at_1_per_μm_eV": 4.69, "onset_above_band_gap_eV": 0.35, "onset_of_direct_absorption_at_10_per_μm_eV": 5.46, "direct_absorption_at_589_nm_per_μm": 0, "efficiency_of_an_ideal_solar_cell_0.5_μm_thick_by_direct_absorption_percent": 0.0}, "ground_state": {"method": "r²SCAN+rVV10", "program": "dft", "energy_above_hull_meV_per_atom": 0, "magnetic_order": "none"}, "notes_on_the_results": {"notes": ["Every transition is moved up by 0.65 eV, which makes the least direct gap 4.50 eV, as in HSE06. The band gap in HSE06 is 4.34 eV, and without phonons nothing is absorbed between the two.", "The transition across r²SCAN+rVV10's least direct gap, at a point near k = (0, 1, 0.08), is forbidden or nearly so: its Kane energy 2|p|²/m is under 0.01 eV. The first transition at that point whose mean Kane energy is 1 eV or more lies 1.34 eV higher.", "Some polarisation reaches 1 per μm at 4.66 eV, and at 5.07 eV all of them do, a spread of 0.41 eV. By axis, it is first reached at 4.67 eV along a, 5.07 eV along b and 4.66 eV along c.", "Up to 12 eV, the mean ε₂, smoothed, has a peak of 8.5 at 7.5 eV.", "Spin–orbit coupling, which is left out, narrows the least direct gap by 0.25 eV, and may move the onsets by as much.", "The onsets share the error of HSE06's gap. In our tests on crystals other than halides to which it gave 4 to 6 eV, HSE06 missed 14 measured band gaps by 0.4 eV on average, nearly always too narrow, and 28 edges of absorption by as much, either way."]}, "run_times": {"this_property": ["HSE06 single point with band energies (10 atoms, 16 k-points, bands at 7 k-points): 16 s on 16 vCPUs (AMD EPYC).", "r²SCAN+rVV10 single point with independent-particle optics, 2 runs (10 atoms, 72 k-points): 37 s (1 k-point for the optics, 47 empty bands) and 6.0 min (75 empty bands) on 4 vCPUs (AMD EPYC).", "Together these used 31 vCPU-minutes."]}}